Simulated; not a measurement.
{"formula": "RbCd4As3", "space_group": "R-3m", "property": "orbital make-up of the electronic states", "method": {"name": "r²SCAN+rVV10, with Löwdin's projections of the states", "program": "our DFT code", "known_error": "In our tests on 61 crystals, our DFT code and VASP agreed within 0.05 eV on a centre and 1 point on a share nine times in ten, but another choice of orbitals often changes a share by 10 to 60% of itself, and typically moves a centre by 0.1 eV, or by 0.3 for an early metal's d and 0.7 for a metal's p."}, "notes": ["Our DFT code projects the states on free atoms' orbitals, made orthogonal by Löwdin's method, and our own script averages over energy, so counts and shares are approximate.", "A shell's centre is the mean energy of the middle 80% of its filled states, over all its element's atoms, and its marks are the means around their 10% and 90% points. Its count includes its share of the bonds, so a formally empty shell has one too.", "In our tests against measurement (in arXiv:1505.05245 and arXiv:2007.11150), r²SCAN put the d states of Zn and Cd 1.6 to 3.2 eV too high.", "Energies are from the Fermi level, and states are counted down to −17 eV. A shell may have gaps between its marks, so its centre is a mean and needn't be a level. Weight in a distant band can pull a mark far out, and the centre too.", "Densities of states are of both spins, and are converged to about 5%, except beside narrow peaks and in dips. Those at the Fermi level are averaged over about 0.1 eV, so beside a steep edge they take in its tail.", "The empty d shell of Rb isn't projected on, though those of Ca, Sr and Ba are. So the other atoms' figures take in part of that weight, and can read up to about a fifth higher than they would beside one of those three.", "The rest of the states lies in shells that aren't named, such as most elements' outer s, or in no orbital, as between the atoms. Most metals' empty p shells aren't projected on, so their neighbours' counts and shares take in part of that weight.", "These states are calculated without spin–orbit coupling, which would split Rb 4p.", "The remaining notes are on the crystal's structure and ground state.", "A real form can lie above another if it is made at high pressure or temperature. DFT can also misrank two forms, as r²SCAN puts rutile above anatase, and hcp Co above bcc."], "caution": "The crystal's structure or ground state is in some doubt; see the notes after the results.", "structure": {"cell": {"a": 4.483, "c": 36.836}, "sites": [["Rb", "3a", 0, 0, 0], ["Cd", "6c", 0, 0, 0.1976], ["Cd", "6c", 0, 0, 0.4134], ["As", "3b", 0, 0, 0.5], ["As", "6c", 0, 0, 0.2695]], "relaxed_in": "r²SCAN+rVV10", "starting_structure": "a measured one from the Crystallography Open Database"}, "values": {"filled_shells": {"Rb 4p": {"electrons_per_atom": 6.0, "centre_eV": -11.79, "lower_mark_eV": -12.1, "upper_mark_eV": -11.2}, "Cd 4d": {"electrons_per_atom": 10.0, "centre_eV": -8.99, "lower_mark_eV": -9.5, "upper_mark_eV": -8.5}, "As 4s": {"electrons_per_atom": 1.8, "centre_eV": -10.71, "lower_mark_eV": -11.9, "upper_mark_eV": -6.2}, "As 4p": {"electrons_per_atom": 4.6, "centre_eV": -2.41, "lower_mark_eV": -5.4, "upper_mark_eV": -0.8}}, "states_at_the_fermi_level_per_eV_per_atom": 0.012, "mean_states_per_eV_per_atom_in_ranges_from_the_fermi_level": {"−1.5 to 0 eV": 0.4, "−0.3 to 0 eV": 0.063, "0 to 0.3 eV": 0.005, "0 to 1.5 eV": 0.11}, "shares_at_the_fermi_level_percent": {"As 4p": 88, "Cd 4d": 5, "As 4s": 1, "the rest": 7}, "states_at_the_fermi_level_per_eV_per_atom_of_its_element": {"Cd 4d": 0.001, "As 4s": 0.0, "As 4p": 0.029}}, "ground_state": {"method": "r²SCAN+rVV10", "program": "our DFT code", "energy_above_hull_meV_per_atom": 6, "magnetic_order": "none"}, "notes_on_the_results": {"notes": ["Within 1.5 eV of the Fermi level the density of states, per eV and atom and averaged over about 0.1 eV, is highest (0.68) at −1.10 eV. It stays above half of that from −2.78 to −0.58 eV, which reaches beyond those 1.5 eV. Within 1.5 eV of the Fermi level it is lowest (0.005) at +0.10 eV.", "The remaining notes are on the crystal's structure and ground state.", "The crystal lies 6 meV per atom above another structure of this formula, one from our own calculations in space group Cmcm.", "The ground state's bands, in r²SCAN+rVV10, touch or overlap only slightly, and that functional can close a real gap."]}, "run_times": {"this_property": ["Our DFT code, r²SCAN+rVV10 single point with density of states (8 atoms, 9×9×9 k-mesh, 17×17×17 k-mesh for the density of states): 33 s on 16 vCPUs (AMD EPYC)."]}}